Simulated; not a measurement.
{"formula": "Ag2TeCl6", "space_group": "R-3", "property": "one free layer's structure and bands, and the energy to peel it off the crystal", "method": {"name": "r²SCAN+rVV10, with HSE06 for the gap that is marked so", "program": "dft", "known_error": "In our tests its exfoliation energies lay within the wide scatter of measurements for three crystals and 35% under the one measurement for a fourth, the gaps of 11 monolayers were on average a fifth narrower than tunnelling spectra give on a substrate (which itself narrows them), and the ionisation energies of three dichalcogenides were within 0.15 eV of the usual values on a substrate, so that with the narrow gaps their affinities came out 0.4 to 0.6 eV too large, while wide-gap BN's ionisation energy was 1.5 eV too small. Those tests were all without HSE06."}, "notes": ["The layer's other figures leave out spin–orbit coupling.", "The shortest contact between the crystal's layers is Cl–Cl.", "The layer was relaxed with about 14 Å of vacuum between its images, keeping its symmetry, and wasn't tested for distortions or unstable vibrations. Its cell is converged to about 0.3% by its stress, with any steps made between relaxations in fixed cells.", "The space group and the ground state are the bulk crystal's, as are the sizes of the errors in the later notes, though their warnings about the method hold for the layer too.", "The remaining notes are on the crystal's structure and ground state.", "r²SCAN+rVV10 puts Cu's and Ag's filled d levels too high, so such a compound's gap is typically 1 to 2 eV too narrow, and can close.", "With spin–orbit coupling a gap in r²SCAN+rVV10 is usually too narrow, so it needn't be nearer the real one than the gap without."], "caution": "Some of these results are doubtful; see the notes after them.", "values": {"exfoliation_energy_meV_per_Å2": 13.0, "exfoliation_energy_meV_per_atom": 57, "layer_band_gap_eV": 2.76, "layer_gap_is_direct": null, "layer_least_direct_gap_eV": 2.82, "layer_least_direct_gap_at": "Γ", "layer_band_gap_hse06_eV": 3.75, "layer_band_gap_with_spin_orbit_eV": 2.46, "layer_ionisation_energy_eV": 7.08, "layer_electron_affinity_eV": 4.32, "layer_magnetic_order": "none", "layer_thickness_between_outermost_nuclei_Å": 2.93, "layer_strain_when_freed_percent": 0.3, "layer_spacing_in_the_crystal_Å": 5.69, "shortest_contact_between_layers_Å": 3.55}, "structure": {"free_layer": {"layer_group_in_its_standard_setting": "p-31m", "cell": {"a": 6.771, "b": 6.771, "gamma": 120.0}, "columns": ["element", "x", "y", "height_Å"], "atoms": [["Ag", 0.3333, 0.6667, 0.0], ["Ag", 0.6667, 0.3333, 0.0], ["Te", 0.0, 0.0, 0.0], ["Cl", 0.0, 0.6888, -1.464], ["Cl", 0.3112, 0.3112, -1.464], ["Cl", 0.6888, 0.0, -1.464], ["Cl", 0.0, 0.3112, 1.464], ["Cl", 0.3112, 0.0, 1.464], ["Cl", 0.6888, 0.6888, 1.464]], "relaxed_in": "r²SCAN+rVV10"}, "bulk_crystal": {"cell": {"a": 6.751, "c": 17.064}, "sites": [["Ag", "6c", 0, 0, 0.3057], ["Te", "3a", 0, 0, 0], ["Cl", "18f", 0.0292, 0.3275, 0.0847]], "relaxed_in": "r²SCAN+rVV10", "starting_structure": "a calculated one, made by putting other elements into a structure from the Materials Project or the Crystallography Open Database and relaxing it with the learned potential PET-OMat"}}, "ground_state": {"method": "r²SCAN+rVV10", "program": "dft", "energy_above_hull_meV_per_atom": 21, "magnetic_order": "none"}, "notes_on_the_results": {"notes": ["The layer's gap comes out indirect, with its valence top at a point 0.5 of the way from Γ to K and its conduction bottom at Γ, but by under 0.1 eV, too little for the method to settle.", "In HSE06, by the DFT code, at the same positions and without spin–orbit coupling, the layer's gap is 3.75 eV, direct or nearly so. The crystal's gap in HSE06 is 3.45 eV.", "In the DFT code's r²SCAN+rVV10, the layer's gap is 2.46 eV with spin–orbit coupling and 2.76 eV without.", "The remaining notes are on the crystal's structure and ground state.", "The crystal's relaxation moved far from the starting structure."]}, "run_times": {"this_property": ["r²SCAN+rVV10 single point, 11 runs (9 atoms): from 7 s to 20 s (both of those: 80 k-points) on 4 vCPUs (Intel Xeon), summing to 2.7 min.", "r²SCAN+rVV10 relaxation in a fixed cell, 3 runs (9 atoms, 16 k-points, cell with vacuum): from 12 s (4 steps) to 57 s (7 steps) on 4 vCPUs (Intel Xeon), summing to 89 s.", "r²SCAN+rVV10 single point with band energies, 4 runs (9 atoms, 16 k-points, cell with vacuum): from 5 s (bands at 29 k-points) to 13 s (bands at 24 k-points) on 16 vCPUs, summing to 37 s.", "HSE06 single point with band energies (9 atoms, 32 k-points, bands at 6 k-points, cell with vacuum): 41 s on 32 vCPUs (Intel Xeon).", "HSE06 single point with band energies (9 atoms, 50 k-points, bands at 6 k-points): 17 s on 16 vCPUs (AMD EPYC).", "r²SCAN+rVV10+SOC single point with band energies, 2 runs (9 atoms, 12 k-points, cell with vacuum): 16 s (bands at 11 k-points) and 18 s (with a search for the band edges over many further k-points) on 16 vCPUs (Intel Xeon).", "Together these used 62 vCPU-minutes."]}}